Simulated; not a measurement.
{"material": "amorphous SiO₂/largely crystalline HfO₂ with an oxide layer of 50% Pm and 50% Sm, at 10.9×10¹⁴ cations/cm²", "family": "thinner and thicker dipole layers between amorphous silica and largely crystalline hafnia", "design": {"dopant": "Pm", "codopant": "Sm", "share": 50, "cations": 12}, "added_cations_1e14_per_cm2": {"Pm": 5.44, "Sm": 5.44}, "method": "Learned potentials made this structure. NEP89 quenched the two films, and PET-MAD relaxed them, and then, with every mass set to 25 u, melted the middle of the stack at 5000 K, held it at 3200 K for 4.5 ps, cooled it to 1400 K in 9 ps and then to 100 K, and relaxed it. r²SCAN in our DFT code at 500 eV (PAW, Γ point, dipole correction) then relaxed it for up to 12 steps, towards 0.12 eV/Å. Atoms tagged 0 stayed where the potentials put them, and those tagged 2 moved as one body. The undoped stacks' and crystalline oxides' values were calculated beforehand in our DFT code, with the same PAW files. A threshold shift is the vacuum step of a blank, which is the same stack with a layer of HfO₂, less this stack's. The learned potential is poor for open 4f shells, so it melted La in place of Pm, and only the DFT relaxation tells the two apart. There Pm is trivalent, with its 4f electrons held in the core, so their levels are left out of the gap. The learned potential is poor for open 4f shells, so it melted Y in place of Sm, and only the DFT relaxation tells the two apart. There Sm is trivalent, with its 4f electrons held in the core, so their levels are left out of the gap. The blank's layer has as many cations as this one. What HSE06 adds to the blank is taken from a blank with eight. No cell was tested for whether bonds still join the silica to the hafnia.", "check_against_measurements": "At this dose the method failed its check. With La, Al and Y, mean shifts from the blank were 0.37 V off, where predicting no shift gives 0.29, though the three came out in the measured order. From the stack with no layer, which wasn't the check's zero, they were 0.20 V off. The measured values were interpolated or scaled from other doses, and the other elements and quantities are unchecked at this one. No measured shift was compared for Pm. No measured shift was compared for Sm.", "limits": "There is no silicon channel, gate metal or fixed charge, and the layer was put at the interface by hand. The potentials have no explicit long-range electrostatics. PET-MAD's energies favour large dipoles more than r²SCAN's do, so it probably exaggerates differences between layers. The slab's free faces can set its gap. The melt's height is fixed by an assumed volume for each oxide, which the added thickness mostly repeats.", "note": "This is one small glass. Its step scatters from glass to glass by 0.6 to 1.2 V, depending on the layer, so only the mean of many is a prediction. A state's shares are as our DFT code divides it among the atoms, and another division would give other shares.", "caution": "Some of these results are doubtful; see the notes after them.", "zero_of_the_shifts": "The blank only adds HfO₂ to HfO₂, which should shift nothing, yet its vacuum step lies 0.41 ± 0.05 V from that of the stack with no layer, for an unknown cause. So the zero of these shifts is unsure by about that much, and those from the blank were mostly more negative than the measured ones.", "threshold_shift_of_all_cells_V": {"mean": -0.766, "standard_error": 0.071, "cells": 128, "mean_from_the_stack_with_no_layer": -0.356}, "r2SCAN": {"vacuum_step_hafnia_less_silica_eV": -2.064, "slab_gap_eV": 3.811, "highest_filled_state_shares": {"Si": 0.03, "O": 0.95, "Hf": 0.0, "Pm": 0.02, "Sm": 0.0}, "lowest_empty_state_shares": {"Si": 0.0, "O": 0.4, "Hf": 0.6, "Pm": 0.0, "Sm": 0.0}, "threshold_shift_V": 0.459, "largest_force_left_eV_per_angstrom": 0.409, "dopants": {"Pm": {"effective_coordination_number": 4.8, "oxygen_bond_angstrom": 2.336, "share_of_its_oxygens_on_Si": 0.6, "share_of_its_oxygens_on_Hf": 0.24}, "Sm": {"effective_coordination_number": 5.39, "oxygen_bond_angstrom": 2.308, "share_of_its_oxygens_on_Si": 0.48, "share_of_its_oxygens_on_Hf": 0.41}}, "Si_O_Si_bridges": 38, "oxygens_on_one_Si": 20, "O_O_bonds": 0}, "structure_from_the_learned_potentials": {"cell_angstrom": [10.5, 10.5, 31.0], "elements": "Si Si Si O Si O Si O O O O Si Si Si Si O O Si O Si Si O O Si O Si O O Si O O Si O Si O Si Si O Si Si Si O O O O O O O O Si O O O O Si O O O O O O O O O O O O O O O O O O Hf Hf O O O O O O O O O Hf O O O O O O O O Hf O O O Hf O Hf O O Hf O Hf Hf Hf O O O Hf O O Hf Hf O O Hf O O Hf Hf O O O Hf Hf O O Hf Hf O Hf O O O O Hf Hf O O Hf O O Pm O O Sm O O Sm Pm O O O O O Pm O Sm O Sm Pm O Pm Pm O O O Sm O O O Sm", "tags": "101111000111011101011101101001101000010001110000010101001001000001010111211112112111222122212111221211221122222222112222112121111211212112121221111111111111111111111111111111", "positions_angstrom": [[1.075, 9.161, 13.292], [4.583, 10.281, 6.217], [4.538, 6.122, 10.579], [0.596, 1.056, 10.89], [9.082, 10.272, 15.019], [9.477, 2.656, 11.936], [7.96, 3.932, 8.603], [3.571, 0.845, 5.459], [2.392, 4.998, 7.721], [2.122, 2.163, 13.732], [5.743, 6.843, 9.766], [5.858, 5.238, 17.015], [2.43, 1.911, 5.976], [5.129, 7.84, 13.03], [4.86, 2.966, 10.599], [2.897, 0.512, 9.833], [4.439, 0.126, 7.82], [3.342, 3.01, 13.083], [9.932, 1.533, 7.476], [8.443, 3.973, 11.808], [9.536, 1.132, 11.271], [4.254, 6.927, 11.964], [4.771, 2.489, 8.998], [1.55, 10.339, 10.441], [5.083, 4.597, 10.835], [3.667, 1.329, 8.622], [3.168, 6.218, 9.785], [2.744, 3.464, 5.548], [8.448, 7.494, 6.774], [0.084, 10.188, 14.168], [5.104, 9.436, 12.903], [3.612, 7.319, 6.504], [2.285, 8.963, 14.363], [7.721, 10.218, 6.036], [0.664, 5.128, 5.856], [2.115, 6.365, 8.553], [6.062, 6.389, 8.243], [9.115, 5.306, 12.38], [2.249, 4.91, 6.097], [8.604, 1.15, 8.329], [9.87, 1.815, 5.872], [3.456, 2.785, 11.464], [1.78, 9.63, 11.918], [7.307, 3.567, 12.907], [9.361, 3.34, 5.534], [0.924, 1.578, 5.407], [7.606, 2.42, 8.144], [9.434, 7.773, 8.052], [8.337, 8.736, 5.734], [10.29, 7.939, 9.405], [4.711, 6.505, 7.383], [5.988, 2.014, 11.167], [7.852, 10.403, 7.648], [9.324, 7.966, 10.66], [9.651, 4.77, 6.278], [9.295, 4.494, 7.851], [0.736, 6.606, 9.332], [6.132, 10.405, 5.69], [3.072, 6.178, 5.448], [8.239, 8.927, 14.662], [4.128, 8.732, 5.918], [7.008, 7.414, 7.468], [8.808, 6.131, 5.944], [6.715, 4.896, 8.232], [2.352, 7.602, 7.514], [8.326, 1.204, 14.814], [8.712, 0.802, 5.292], [4.698, 2.352, 13.772], [2.51, 1.845, 7.603], [8.77, 0.948, 9.879], [6.72, 6.165, 15.951], [8.132, 4.038, 10.216], [8.701, 1.632, 25.634], [0.597, 8.63, 20.188], [3.293, 6.916, 21.568], [1.669, 6.919, 16.212], [9.825, 3.634, 19.779], [8.671, 3.383, 23.68], [2.053, 10.416, 19.905], [5.016, 3.511, 20.142], [1.017, 8.618, 25.708], [4.584, 8.61, 22.009], [7.557, 4.852, 21.399], [6.648, 5.118, 18.414], [4.826, 5.12, 24.164], [8.705, 8.625, 25.644], [8.668, 10.372, 23.688], [9.652, 10.272, 16.54], [5.946, 3.374, 23.868], [3.456, 1.625, 25.646], [8.674, 6.882, 23.678], [4.219, 1.552, 21.903], [0.701, 6.877, 23.878], [3.32, 10.179, 21.555], [2.07, 6.875, 19.94], [10.01, 6.771, 20.037], [3.457, 8.616, 25.634], [7.415, 6.874, 25.26], [1.982, 8.612, 21.765], [10.081, 5.129, 24.165], [7.618, 1.66, 18.342], [2.223, 5.178, 21.797], [7.41, 3.378, 25.26], [3.422, 6.854, 23.686], [0.925, 4.943, 20.224], [3.276, 0.043, 18.263], [10.081, 8.624, 24.177], [3.416, 10.377, 23.689], [3.417, 3.365, 23.68], [3.455, 5.112, 25.64], [10.082, 1.626, 24.172], [1.014, 1.626, 25.702], [1.012, 5.126, 25.698], [7.413, 10.376, 25.268], [5.919, 8.555, 19.736], [10.03, 5.077, 22.042], [0.694, 3.376, 23.882], [2.166, 10.372, 25.278], [6.266, 8.622, 25.692], [0.695, 10.373, 23.894], [3.485, 3.489, 21.501], [8.904, 3.302, 21.544], [6.26, 5.125, 25.689], [4.763, 1.302, 17.849], [8.702, 5.133, 25.631], [5.964, 5.308, 20.291], [2.745, 6.833, 17.967], [4.581, 6.88, 19.847], [2.027, 3.207, 20.25], [2.165, 6.868, 25.271], [8.745, 6.678, 21.549], [7.034, 9.958, 20.62], [4.825, 1.626, 24.17], [9.607, 8.601, 21.957], [6.263, 1.631, 25.693], [9.98, 1.611, 22.084], [0.919, 8.337, 18.258], [4.833, 8.62, 24.167], [8.696, 0.041, 21.526], [5.94, 10.375, 23.883], [4.563, 10.13, 19.898], [2.165, 3.372, 25.269], [5.947, 6.87, 23.869], [4.704, 5.266, 22.012], [10.183, 5.416, 16.847], [6.618, 7.158, 13.009], [0.43, 7.683, 13.248], [8.788, 7.432, 12.579], [3.355, 4.585, 13.507], [0.551, 4.961, 14.763], [2.176, 6.39, 14.189], [9.891, 1.624, 18.305], [6.446, 8.652, 17.901], [7.564, 1.861, 21.304], [9.882, 3.206, 16.554], [1.393, 5.181, 18.223], [4.521, 7.31, 14.467], [6.656, 0.842, 12.904], [7.065, 7.165, 20.62], [1.06, 9.14, 16.34], [8.82, 0.107, 12.259], [6.51, 1.755, 16.547], [3.607, 0.397, 14.727], [5.833, 3.822, 16.167], [10.436, 2.863, 14.345], [5.781, 4.891, 13.966], [0.802, 9.27, 9.469], [3.487, 8.74, 17.473], [4.343, 5.829, 17.205], [5.974, 1.468, 19.876], [9.824, 10.23, 19.912], [2.095, 0.536, 16.695], [5.743, 0.049, 15.377], [6.272, 8.362, 15.829]]}, "structure_after_r2SCAN": {"cell_angstrom": [10.5, 10.5, 31.0], "elements": "Si Si Si O Si O Si O O O O Si Si Si Si O O Si O Si Si O O Si O Si O O Si O O Si O Si O Si Si O Si Si Si O O O O O O O O Si O O O O Si O O O O O O O O O O O O O O O O O O Hf Hf O O O O O O O O O Hf O O O O O O O O Hf O O O Hf O Hf O O Hf O Hf Hf Hf O O O Hf O O Hf Hf O O Hf O O Hf Hf O O O Hf Hf O O Hf Hf O Hf O O O O Hf Hf O O Hf O O Pm O O Sm O O Sm Pm O O O O O Pm O Sm O Sm Pm O Pm Pm O O O Sm O O O Sm", "tags": "101111000111011101011101101001101000010001110000010101001001000001010111211112112111222122212111221211221122222222112222112121111211212112121221111111111111111111111111111111", "positions_angstrom": [[1.457, 9.017, 13.223], [4.583, 10.281, 6.217], [4.566, 6.031, 10.568], [0.736, 0.852, 11.051], [9.551, 10.13, 14.904], [9.677, 2.554, 11.927], [7.96, 3.932, 8.603], [3.571, 0.845, 5.459], [2.392, 4.998, 7.721], [2.572, 1.898, 13.9], [5.742, 6.818, 9.772], [6.958, 5.097, 16.867], [2.43, 1.911, 5.976], [5.36, 7.662, 13.008], [5.011, 2.853, 10.608], [2.955, 0.497, 9.83], [4.439, 0.126, 7.82], [3.798, 2.742, 13.241], [9.932, 1.533, 7.476], [8.623, 3.852, 11.786], [9.66, 1.029, 11.269], [4.318, 6.795, 12.008], [4.771, 2.489, 8.998], [1.682, 10.208, 10.428], [5.126, 4.51, 10.778], [3.667, 1.329, 8.622], [3.176, 6.198, 9.798], [2.744, 3.464, 5.548], [8.448, 7.494, 6.774], [0.474, 10.132, 13.964], [5.325, 9.262, 12.869], [3.612, 7.319, 6.504], [2.668, 8.843, 14.305], [7.721, 10.218, 6.036], [0.664, 5.128, 5.856], [2.115, 6.365, 8.553], [6.062, 6.389, 8.243], [9.333, 5.148, 12.387], [2.249, 4.91, 6.097], [8.604, 1.15, 8.329], [9.87, 1.815, 5.872], [3.723, 2.596, 11.619], [2.092, 9.382, 11.789], [7.446, 3.415, 12.813], [9.361, 3.34, 5.534], [0.924, 1.578, 5.407], [7.606, 2.42, 8.144], [9.434, 7.773, 8.052], [8.337, 8.736, 5.734], [10.332, 7.944, 9.377], [4.711, 6.505, 7.383], [6.168, 1.867, 11.066], [7.852, 10.403, 7.648], [9.436, 8.022, 10.674], [9.651, 4.77, 6.278], [9.295, 4.494, 7.851], [0.735, 6.582, 9.321], [6.132, 10.405, 5.69], [3.072, 6.178, 5.448], [8.681, 8.818, 14.578], [4.128, 8.732, 5.918], [7.008, 7.414, 7.468], [8.808, 6.131, 5.944], [6.715, 4.896, 8.232], [2.352, 7.602, 7.514], [8.866, 1.1, 14.746], [8.712, 0.802, 5.292], [5.124, 2.003, 13.872], [2.51, 1.845, 7.603], [8.938, 0.943, 9.851], [7.628, 6.007, 15.678], [8.231, 3.986, 10.209], [10.192, 1.15, 25.538], [2.032, 8.218, 20.227], [4.755, 6.44, 21.468], [2.311, 6.624, 16.2], [11.271, 3.232, 19.576], [10.162, 2.901, 23.584], [3.272, 10.025, 20.113], [6.44, 3.097, 20.028], [2.507, 8.136, 25.612], [6.046, 8.136, 21.942], [9.052, 4.36, 21.245], [7.914, 4.822, 18.156], [6.316, 4.638, 24.068], [10.195, 8.142, 25.548], [10.159, 9.89, 23.592], [10.191, 10.048, 16.421], [7.436, 2.892, 23.772], [4.946, 1.143, 25.55], [10.165, 6.4, 23.582], [5.669, 1.081, 21.791], [2.192, 6.395, 23.783], [4.709, 9.702, 21.51], [3.524, 6.49, 19.775], [11.468, 6.36, 19.908], [4.948, 8.134, 25.538], [8.906, 6.392, 25.164], [3.43, 8.073, 21.762], [11.572, 4.646, 24.069], [8.433, 1.399, 17.964], [3.691, 4.741, 21.665], [8.9, 2.896, 25.164], [4.913, 6.372, 23.59], [2.416, 4.482, 20.046], [4.198, -0.474, 18.243], [11.572, 8.141, 24.081], [4.906, 9.895, 23.593], [4.907, 2.883, 23.584], [4.946, 4.629, 25.544], [11.572, 1.144, 24.076], [2.505, 1.144, 25.606], [2.502, 4.644, 25.602], [8.903, 9.894, 25.172], [7.287, 8.103, 19.819], [11.539, 4.6, 21.904], [2.184, 2.894, 23.786], [3.657, 9.89, 25.182], [7.756, 8.139, 25.596], [2.185, 9.891, 23.798], [4.949, 3.051, 21.405], [10.427, 2.847, 21.375], [7.751, 4.643, 25.594], [5.554, 0.903, 17.892], [10.192, 4.65, 25.535], [7.431, 4.859, 20.15], [3.739, 6.602, 17.723], [6.101, 6.391, 19.909], [3.505, 2.791, 20.133], [3.655, 6.386, 25.175], [10.225, 6.194, 21.432], [8.286, 9.551, 20.792], [6.315, 1.143, 24.074], [11.086, 8.148, 21.86], [7.753, 1.149, 25.597], [11.394, 1.132, 22.008], [2.514, 8.27, 18.27], [6.324, 8.137, 24.072], [10.103, -0.408, 21.373], [7.431, 9.893, 23.788], [5.724, 9.502, 19.755], [3.656, 2.89, 25.173], [7.438, 6.388, 23.773], [6.203, 4.766, 21.936], [11.268, 4.771, 16.895], [6.806, 6.939, 12.833], [0.795, 7.547, 13.284], [9.051, 7.324, 12.647], [3.921, 4.308, 13.67], [1.057, 4.638, 14.693], [2.602, 6.162, 13.999], [10.568, 1.216, 18.208], [7.697, 8.387, 17.982], [9.299, 1.404, 20.56], [10.892, 2.661, 16.487], [2.694, 4.794, 18.049], [4.884, 7.069, 14.464], [6.823, 0.66, 12.8], [8.602, 6.696, 20.463], [1.56, 8.837, 16.356], [8.889, 0.012, 12.212], [7.071, 1.593, 16.297], [4.086, 0.092, 14.77], [6.569, 3.751, 16.027], [10.918, 2.547, 14.217], [6.217, 4.847, 13.972], [0.886, 9.24, 9.395], [4.754, 8.453, 17.135], [5.547, 5.842, 17.22], [7.145, 0.944, 19.709], [11.096, 9.702, 19.717], [2.867, 0.1, 16.779], [6.25, -0.174, 15.202], [6.764, 8.154, 15.996]]}, "notes_on_the_results": {"known_limit": "Where our DFT code holds a lanthanide's 4f shell in the core, it uses pslibrary's PAW files with an added f projector. That projector was set by agreement with VASP, so a repeat in VASP isn't wholly independent. "}, "run_times": ["melt and quench of 2 cells with the learned potential PET-MAD, 64 runs (174 atoms): 3,325 to 5,804 s each on 4 vCPUs (AMD EPYC, Intel Xeon).", "r²SCAN relaxation in our DFT code, 128 runs (174 atoms): 193 to 1,130 s each on 16 vCPUs (AMD EPYC, Intel Xeon).", "HSE06 single point in our DFT code, 4 runs (174 atoms): 570 to 1,102 s each on 16 vCPUs (AMD EPYC, Intel Xeon)."]}